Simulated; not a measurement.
{"series": "Cu adatoms on Cu(111), with a pseudomorphic cap beneath them", "what_changes": "the cap", "about": "These values are gathered from the members' own records, and the series may have further members that aren't given here. A pair of members is compared in the methods that have both. The methods disagree on it if two put it in opposite orders, each by more than any stated margin, and it's otherwise too close to tell if one is within that margin. Signs are counted likewise. A percentage is null where the mean size is within the margin. Agreement between methods doesn't show that they're right.", "quantities": [{"quantity": "barrier for hopping, in the easiest direction, in eV", "methods_and_checks": [{"for": ["none"], "about": "Plane-wave PAW in the DFT code. Sites and paths were searched on a learned potential that was corrected to each member's first method, and were converged in every semilocal one, while any hybrid's values are single points. A barrier for hopping is the highest saddle on the lowest route that was found from the adatom's lowest site to a copy of it, less that site's energy. On flat faces, mostly of metals, r²SCAN+rVV10's barriers have a median error of 26% against 87 measurements, which misses our mark of 20%."}, {"for": ["1 Co layer", "2 Co layers", "1 Ni layer", "2 Ni layers", "1 Zn layer", "2 Zn layers", "1 Ru layer", "1 Rh layer", "2 Rh layers", "1 Pd layer", "1 Ir layer"], "about": "Plane-wave PAW in the DFT code. Sites and paths were searched on a learned potential that was corrected to each member's first method, and were converged in every semilocal one, while any hybrid's values are single points. A barrier for hopping is the highest saddle on the lowest route that was found from the adatom's lowest site to a copy of it, less that site's energy. On flat faces, mostly of metals, r²SCAN+rVV10's barriers have a median error of 26% against 87 measurements, which misses our mark of 20%. No strained, capped, alloyed or partly covered metal was among them."}], "members": [{"member": "none", "r²SCAN+rVV10": 0.058, "PBEsol": 0.059, "RPBE": 0.052}, {"member": "1 Co layer", "PBEsol": 0.056, "r²SCAN+rVV10": 0.044, "RPBE": 0.05}, {"member": "2 Co layers", "PBEsol": 0.089, "r²SCAN+rVV10": 0.074, "RPBE": 0.076}, {"member": "1 Ni layer", "PBEsol": 0.064, "r²SCAN+rVV10": 0.067, "RPBE": 0.055}, {"member": "2 Ni layers", "PBEsol": 0.07, "r²SCAN+rVV10": 0.081, "RPBE": 0.065}, {"member": "1 Zn layer", "r²SCAN+rVV10": 0.016, "PBEsol": 0.019, "RPBE": 0.051}, {"member": "2 Zn layers", "note": "Its own record lists a doubt, and the adatom is only metastable on the surface.", "r²SCAN+rVV10": 0.037, "PBEsol": 0.039, "RPBE": 0.043}, {"member": "1 Ru layer", "note": "Its own record lists a doubt, and the adatom is only metastable on the surface. A rearranged structure has an adsorption energy of -4.32 eV in PBEsol. In PBEsol and r²SCAN+rVV10 its slab has a lower, reconstructed top layer, from which any adsorption energy counts.", "RPBE": 0.133}, {"member": "1 Rh layer", "note": "Its own record lists a doubt.", "PBEsol": 0.075, "r²SCAN+rVV10": 0.062, "RPBE": 0.078}, {"member": "2 Rh layers", "note": "Its own record lists a doubt. In r²SCAN+rVV10 and PBEsol its slab has a lower, reconstructed top layer, from which any adsorption energy counts.", "RPBE": 0.073}, {"member": "1 Pd layer", "note": "Its own record lists a doubt, and the adatom is only metastable on the surface. A rearranged structure has an adsorption energy of -3.48 eV in r²SCAN+rVV10.", "r²SCAN+rVV10": 0.24, "PBEsol": 0.075, "RPBE": 0.047}, {"member": "1 Ir layer", "note": "Its own record lists a doubt. In r²SCAN+rVV10 its slab has a lower, reconstructed top layer, from which any adsorption energy counts.", "r²SCAN+rVV10": 0.335, "PBEsol": 0.164, "RPBE": 0.11}], "agreement": {"margin": 0.02, "all methods": {"on_each_member's_sign": {"agree": 9, "disagree": 0, "too_close_to_tell": 1}, "on_each_pair's_order": {"agree": 15, "disagree": 2, "too_close_to_tell": 28}}, "r²SCAN+rVV10 against RPBE": {"on_each_member's_sign": {"agree": 9, "disagree": 0, "too_close_to_tell": 1}, "on_each_pair's_order": {"agree": 15, "disagree": 2, "too_close_to_tell": 28}, "mean_difference": 0.0387, "mean_absolute_difference_as_percent_of_the_mean_size": 82.5, "mean_absolute_difference_in_changes_between_members_as_percent_of_their_mean_size": 399.5}, "PBEsol against RPBE": {"on_each_member's_sign": {"agree": 9, "disagree": 0, "too_close_to_tell": 1}, "on_each_pair's_order": {"agree": 17, "disagree": 0, "too_close_to_tell": 28}, "mean_difference": 0.0083, "mean_absolute_difference_as_percent_of_the_mean_size": 25.7, "mean_absolute_difference_in_changes_between_members_as_percent_of_their_mean_size": 109.6}}}, {"quantity": "adsorption energy, in eV", "methods_and_checks": ["Plane-wave PAW in the DFT code. Sites and paths were searched on a learned potential that was corrected to each member's first method, and were converged in every semilocal one, while any hybrid's values are single points. An adsorption energy is from the clean slab and the free atom, and is negative where the atom binds. Against 26 measured adsorption energies of metal atoms, nearly all on metals, r²SCAN+rVV10's median error is 26% (0.53 eV; always guessing the measured median gives 15%), and it binds too strongly in 21. That misses our mark of 10%."], "members": [{"member": "none", "r²SCAN+rVV10": -3.188, "PBEsol": -3.116, "RPBE": -2.338}, {"member": "1 Al layer", "note": "Its own record lists a doubt, and the adatom is only metastable on the surface. A rearranged structure has an adsorption energy of -4.95 eV in r²SCAN+rVV10.", "r²SCAN+rVV10": -3.229, "PBEsol": -3.389, "RPBE": -2.356}, {"member": "1 Co layer", "PBEsol": -3.566, "r²SCAN+rVV10": -3.623, "RPBE": -2.779}, {"member": "2 Co layers", "PBEsol": -3.367, "r²SCAN+rVV10": -3.364, "RPBE": -2.555}, {"member": "1 Ni layer", "PBEsol": -3.402, "r²SCAN+rVV10": -3.316, "RPBE": -2.546}, {"member": "2 Ni layers", "PBEsol": -3.405, "r²SCAN+rVV10": -3.309, "RPBE": -2.551}, {"member": "1 Zn layer", "r²SCAN+rVV10": -2.73, "PBEsol": -2.698, "RPBE": -1.97}, {"member": "2 Zn layers", "note": "Its own record lists a doubt, and the adatom is only metastable on the surface.", "r²SCAN+rVV10": -2.462, "PBEsol": -2.438, "RPBE": -1.69}, {"member": "1 Ru layer", "note": "Its own record lists a doubt, and the adatom is only metastable on the surface. A rearranged structure has an adsorption energy of -4.32 eV in PBEsol. In PBEsol and r²SCAN+rVV10 its slab has a lower, reconstructed top layer, from which any adsorption energy counts.", "PBEsol": -3.887, "r²SCAN+rVV10": -3.846, "RPBE": -2.992}, {"member": "2 Ru layers", "note": "Its own record lists a doubt. In PBEsol, r²SCAN+rVV10 and RPBE its slab has a lower, reconstructed top layer, from which any adsorption energy counts.", "PBEsol": -3.755, "r²SCAN+rVV10": -3.786, "RPBE": -2.863}, {"member": "1 Rh layer", "note": "Its own record lists a doubt.", "PBEsol": -3.22, "r²SCAN+rVV10": -3.227, "RPBE": -2.448}, {"member": "2 Rh layers", "note": "Its own record lists a doubt. In r²SCAN+rVV10 and PBEsol its slab has a lower, reconstructed top layer, from which any adsorption energy counts.", "r²SCAN+rVV10": -3.803, "PBEsol": -3.76, "RPBE": -2.601}, {"member": "1 Pd layer", "note": "Its own record lists a doubt, and the adatom is only metastable on the surface. A rearranged structure has an adsorption energy of -3.48 eV in r²SCAN+rVV10.", "r²SCAN+rVV10": -3.236, "PBEsol": -2.986, "RPBE": -2.125}, {"member": "1 Ir layer", "note": "Its own record lists a doubt. In r²SCAN+rVV10 its slab has a lower, reconstructed top layer, from which any adsorption energy counts.", "r²SCAN+rVV10": -3.649, "PBEsol": -3.358, "RPBE": -2.55}], "agreement": {"margin": 0.02, "all methods": {"on_each_member's_sign": {"agree": 14, "disagree": 0}, "on_each_pair's_order": {"agree": 73, "disagree": 10, "too_close_to_tell": 8}}, "PBEsol against r²SCAN+rVV10": {"on_each_member's_sign": {"agree": 14, "disagree": 0}, "on_each_pair's_order": {"agree": 75, "disagree": 8, "too_close_to_tell": 8}, "mean_difference": 0.0301, "mean_absolute_difference_as_percent_of_the_mean_size": 2.6, "mean_absolute_difference_in_changes_between_members_as_percent_of_their_mean_size": 29.9}, "RPBE against r²SCAN+rVV10": {"on_each_member's_sign": {"agree": 14, "disagree": 0}, "on_each_pair's_order": {"agree": 77, "disagree": 3, "too_close_to_tell": 11}, "mean_difference": 0.886, "mean_absolute_difference_as_percent_of_the_mean_size": 26.5, "mean_absolute_difference_in_changes_between_members_as_percent_of_their_mean_size": 35.2}}}]}